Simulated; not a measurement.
{"formula": "K4CdPd3O8", "space_group": "C2/m", "property": "band gap", "method": {"name": "HSE06, without phonons or spin–orbit coupling, but for the values that name the coupling", "program": "dft", "known_error": "We have no test on such crystals, and in our tests on nine compounds of Pd, Pt or Ir without moments, none an oxide, fluoride or chloride, HSE06 missed the measured gap by 0.3 eV on average, either way."}, "notes": ["Whether the gap is direct is left open, since the calculated cell is nearly 2 copies of a smaller one, whose bands it folds together."], "values": {"band_gap_eV": 1.91, "gap_type": null, "least_direct_gap_eV": null, "band_gap_with_spin_orbit_eV": 1.9}, "structure": {"cell": {"a": 12.216, "b": 6.338, "c": 6.737, "beta": 120.95}, "sites": [["K", "2a", 0, 0, 0], ["K", "2b", 0, 0.5, 0], ["K", "4e", 0.25, 0.25, 0], ["Cd", "2c", 0, 0, 0.5], ["Pd", "2d", 0, 0.5, 0.5], ["Pd", "4f", 0.25, 0.25, 0.5], ["O", "4i", 0.2313, 0, 0.2936], ["O", "4i", 0.2454, 0, 0.6907], ["O", "8j", 0.0548, 0.2709, 0.357]], "relaxed_in": "r²SCAN", "starting_structure": "a calculated one from the Alexandria database"}, "ground_state": {"method": "r²SCAN", "program": "dft", "energy_above_hull_meV_per_atom": 37, "band_gap_eV": 0.76, "magnetic_order": "none"}, "notes_on_the_results": {"notes": ["The gap with spin–orbit coupling is HSE06's, less the 0.01 eV that the coupling takes from the gap in r²SCAN on this structure."]}, "run_times": {"this_property": ["HSE06 single point with band energies (16 atoms, 75 k-points, bands at 9 k-points): 51 s on 16 vCPUs (Intel Xeon).", "r²SCAN+SOC single point with band energies (16 atoms, 72 k-points, with a search for the band edges over many further k-points): 43 s on 16 vCPUs (Intel Xeon).", "Together these used 25 vCPU-minutes.", "Of these, the runs added for a study of the band edges with spin–orbit coupling (methods run: r²SCAN+SOC) used 11 vCPU-minutes.", "A calculation may also rest on runs that weren't added for it."]}}